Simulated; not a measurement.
{"formula": "Cu5Al", "space_group": "Amm2", "property": "electric field gradients and quadrupole couplings", "method": {"name": "r²SCAN", "program": "dft", "known_error": "In our tests on 74 crystals, 83 quadrupole couplings of various elements lay typically 10% from the measured ones, and within 25% four times in five, though small ones can be far off."}, "notes": ["The gradients are for atoms at rest. Vzz is the tensor's principal value of largest size. A coupling is the size of eQVzz/h, for the isotope's tabulated quadrupole moment Q (Stone, IAEA, INDC(NDS)-0833, 2021). A site's number counts its element's sites in the structure's order."], "caution": "Some of these results are doubtful; see the notes after them.", "structure": {"cell": {"a": 4.155, "b": 2.641, "c": 13.023}, "sites": [["Cu", "2a", 0, 0, 0], ["Cu", "2a", 0, 0, 0.3306], ["Cu", "2a", 0, 0, 0.6649], ["Cu", "2b", 0.5, 0, 0.2135], ["Cu", "2b", 0.5, 0, 0.5488], ["Al", "2b", 0.5, 0, 0.881]], "relaxed_in": "r²SCAN", "starting_structure": "a calculated one from the Alexandria database"}, "values": {"sites": {"Cu1": {"Vzz_1e21_V_per_m2": -1.23, "asymmetry": 0.2, "Vzz_axis": "along b (towards a neighbouring Cu)", "isotope": "63Cu", "quadrupole_coupling_size_MHz": 6.52, "highest_NQR_line_MHz": 3.28}, "Cu2": {"Vzz_1e21_V_per_m2": 1.54, "asymmetry": 0.79, "Vzz_axis": "along a", "isotope": "63Cu", "quadrupole_coupling_size_MHz": 8.18, "highest_NQR_line_MHz": 4.5}, "Cu3": {"Vzz_1e21_V_per_m2": 0.39, "asymmetry": 0.32, "Vzz_axis": "along b (towards a neighbouring Cu)", "isotope": "63Cu", "quadrupole_coupling_size_MHz": 2.1, "highest_NQR_line_MHz": 1.07}, "Cu4": {"Vzz_1e21_V_per_m2": -1.03, "asymmetry": 0.05, "Vzz_axis": "along a", "isotope": "63Cu", "quadrupole_coupling_size_MHz": 5.5, "highest_NQR_line_MHz": 2.75}, "Cu5": {"Vzz_1e21_V_per_m2": 1.65, "asymmetry": 0.35, "Vzz_axis": "along c", "isotope": "63Cu", "quadrupole_coupling_size_MHz": 8.8, "highest_NQR_line_MHz": 4.48}, "Al": {"Vzz_1e21_V_per_m2": 0.1, "asymmetry": 0.02, "isotope": "27Al", "quadrupole_coupling_size_MHz": 0.357, "highest_NQR_line_MHz": 0.107}}}, "ground_state": {"method": "r²SCAN", "program": "dft", "energy_above_hull_meV_per_atom": 37, "magnetic_order": "none"}, "notes_on_the_results": {"notes": ["By Löwdin's projections, Cu1's d orbitals hold 9.78 electrons, and dxy + dx²−y² − (dxz + dyz)/2 − dz² is −0.02, with z along the axis of Vzz; Cu2's d orbitals hold 9.75 electrons, and dxy + dx²−y² − (dxz + dyz)/2 − dz² is +0.04, with z along the axis of Vzz; Cu5's d orbitals hold 9.77 electrons, and dxy + dx²−y² − (dxz + dyz)/2 − dz² is +0.02, with z along the axis of Vzz. These counts move charge from anions to cations, so they compare only between sites with like neighbours, and to about 0.03 electron. A positive imbalance makes Vzz more positive, but uneven p orbitals, which aren't counted, often outweigh it.", "At Al, a coarser mesh of k-points may change the gradient by up to a quarter, or by 0.04 × 10²¹ V/m² where it is small.", "The remaining notes are on the crystal's structure and ground state.", "The crystal lies 37 meV per atom above another structure of this formula, one from Alexandria in space group P-62m."]}, "run_times": {"this_property": ["r²SCAN single point with electric field gradients (6 atoms, 6,000 k-points): 63 s on 16 vCPUs (Intel Xeon).", "r²SCAN single point with electric field gradients (6 atoms, 2,500 k-points): 1.7 min on 4 vCPUs (Intel Xeon).", "r²SCAN single point (6 atoms, 1,260 k-points): 62 s on 4 vCPUs (Intel Xeon).", "Together these used 28 vCPU-minutes."]}}